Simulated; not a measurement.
{"series": "The residual resistivity of TiN (rock salt) with H on sites of N", "what_changes": "their number", "about": "These values are gathered from the members' own records, and the series may have further members that aren't given here. A pair of members is compared in the methods that have both. The methods disagree on it if two put it in opposite orders, each by more than any stated margin, and it's otherwise too close to tell if one is within that margin. Signs are counted likewise. A percentage is null where the mean size is within the margin. Agreement between methods doesn't show that they're right.", "quantities": [{"quantity": "the residual resistivity, in µΩ·cm", "methods_and_checks": ["The Kubo–Greenwood formula on plane-wave DFT in VASP, with our own extrapolation from an added scattering rate η to none, in three random supercells of about 200 sites, with their atoms at rest after relaxations by a learned potential and then PBEsol. The cells' scatter leaves a value unsure by several per cent or more, in all the methods alike, so close members' order is unsure. We didn't calculate whether a crystal would hold so much disorder. We compared about 680 of our results with about 3 defects for each 100 sites, in PBEsol, with the dilute limit by another method and program, which they needn't match exactly. In hosts with ample carriers, about 530 defects with no spin gave a median of 0.99 times that limit, with four fifths between 0.78 and 1.22 times, and all between 0.3 and 2.5. Another 70 weak scatterers, whose limit is under 5 µΩ·cm, gave 0.8 to 2.3 times, and 34 that were run with spin 0.2 to 1.9. In semimetals and other hosts with few carriers, 46 gave 0.1 to 3.3 times. That leaves out the cases that we call unresolved and ten whose guests lay in another place, and no larger amount was compared. The functionals share these errors, so their spread is no bound on them. This method narrowly passed its lab check on crystals. r²SCAN (or PBEsol, for three with moments) was off by a factor of 1.32 on average, where our limit for passing is 1.35, against the measured residual resistivities of 21 crystals with 2 to 26% of vacancies or solutes. It gave 0.6 to 1.3 times the measured value, but 3.5 times for one nitride whose perfect crystal is unstable. It put in the right order all ten pairs that differ only in amount, and whose measured values differ by over 20%. None had interstitials or exchanged atoms, and none was of NiAl, TiN, Ru, Mo, Rh or Ir."], "members": [{"member": "2.9 for each 100 of all its sites, which is 6% of its N sites", "r²SCAN": 39.1, "PBEsol": 39.5, "LDA": 39.8}, {"member": "5.8 for each 100 of all its sites, which is 12% of its N sites", "r²SCAN": 67.7, "PBEsol": 68.4, "LDA": 68.7}, {"member": "12.0 for each 100 of all its sites, which is 24% of its N sites", "r²SCAN": 144.0, "PBEsol": 142.0, "LDA": 142.0}], "agreement": {"margin": 2.0, "all methods": {"on_each_member's_sign": {"agree": 3, "disagree": 0}, "on_each_pair's_order": {"agree": 3, "disagree": 0}}, "PBEsol against r²SCAN": {"on_each_member's_sign": {"agree": 3, "disagree": 0}, "on_each_pair's_order": {"agree": 3, "disagree": 0}, "mean_difference": -0.3, "mean_absolute_difference_as_percent_of_the_mean_size": 1.2, "mean_absolute_difference_in_changes_between_members_as_percent_of_their_mean_size": 2.6}, "LDA against r²SCAN": {"on_each_member's_sign": {"agree": 3, "disagree": 0}, "on_each_pair's_order": {"agree": 3, "disagree": 0}, "mean_difference": -0.1, "mean_absolute_difference_as_percent_of_the_mean_size": 1.5, "mean_absolute_difference_in_changes_between_members_as_percent_of_their_mean_size": 2.9}}}]}